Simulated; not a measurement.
{"material": "monolayer MoSe₂ on Y(0001)", "family": "contacts to monolayer semiconductors", "design": {"channel": "MoSe2", "contact": "Y", "face": null}, "system": "monolayer MoSe₂ on Y(0001)", "channel": "MoSe₂", "contact": "Y", "contact_structure": "hcp", "contact_face": "(0001)", "method": "One unstrained sheet on a slab of the contact, relaxed in r²SCAN+rVV10 by our DFT code, with 0.1 eV of Gaussian smearing, from a structure that the learned potential PET-MAD had chosen and relaxed. The free sheet's HSE06 band edges, with spin–orbit shifts from r²SCAN in VASP, are placed by the electrostatic potential at the sheet's innermost atoms. The values are the cells' weighted mean.", "check_against_measurements": {"summary": "Against published spectra of 18 monolayers on clean conductors (such as those of Bruix et al.), hole barriers were 0.20 eV off (root mean square, and 0.64 at worst), and the change from one channel to another 0.13 eV off, while three monolayer transistors' electron barriers (Xing et al. and Liu et al.) were 0.16 to 0.63 eV under the calculated ones. The change from one contact to another is much less sure: in those spectra it was 0.23 eV off, no better than predicting no change (0.20), and in devices, mostly of thicker flakes that were calculated as one sheet, it was 0.34 eV off against 0.42, a gain that rests on one laboratory's series, with only 5 of 14 large calculated changes measured at half their size or more. One more measured contact gave no result, as its relaxation didn't settle. A later comparison, with one spectrum each of MoSSe, WSSe, PtTe₂, phosphorene, arsenene and PbI₂ (such as that of Sakano et al.), was worse: their hole barriers were 0.38 eV off (0.73 for phosphorene), and a change of channel 0.41 eV, against 0.73 for predicting none. Beyond those, only the dichalcogenides of Mo and W, PtSe₂, InSe and GaSe were compared. The other properties, the metallic compounds and most of the other contacts weren't.", "properties": {"electron barrier": {"bar": "missed, with an error of 0.23 eV in a change of contact in spectra, against 0.20 for predicting no change, though it met the bar in devices and, over all the spectra, for a change of channel", "least_change_taken_as_resolved": "0.45 eV"}, "hole barrier": {"bar": "missed, with an error of 0.23 eV in a change of contact in spectra, against 0.20 for predicting no change, though it met the bar in devices and, over all the spectra, for a change of channel", "least_change_taken_as_resolved": "0.45 eV"}}, "failed": {"a barrier's change between two contacts, against spectra": "an error in a change of 0.23 eV, against a bar of 0.40 and 0.20 for predicting no change, though it beat that against devices"}}, "limits": "This is an ideal, clean and static contact to an undoped sheet, unlike a metal that is evaporated straight onto one. The free sheet's edges are moved rigidly, which leaves out the contact's screening of the gap and the mixing of their states. Barriers read from transistors can be far lower. Only pure Fe, Co and Ni have spin, and no charge density wave is looked for. The sheet can shift one thin slab's work function by up to about 0.3 eV.", "caution": "Some of these results are doubtful; see the notes after them.", "definitions": "The electron barrier is the sheet's conduction edge less the Fermi level, and the hole barrier the Fermi level less its valence edge. The spacing is between the two facing planes of atoms. The work of separation parts the two without letting either relax.", "free_sheet": {"structure": "2H", "lattice_A": [3.304, 3.304], "ionisation_energy_eV": 5.622, "electron_affinity_eV": 3.817}, "values": {"electron_barrier_eV": 0.715, "hole_barrier_eV": 1.09, "work_function_of_slab_underside_eV": 3.336, "vacuum_level_change_on_adding_sheet_eV": 1.202, "rigid_work_of_separation_J_per_m2": 1.983, "spacing_between_outer_planes_A": 2.392}, "cells": [{"contact_thickness": "4 planes", "contact_strains": [-0.0009, -0.0009], "area_A2": 151.23, "weight": 0.5, "values": {"electron_barrier_eV": 0.783, "hole_barrier_eV": 1.022, "work_function_of_slab_underside_eV": 3.337, "vacuum_level_change_on_adding_sheet_eV": 1.296, "rigid_work_of_separation_J_per_m2": 2.15, "spacing_between_outer_planes_A": 2.357}, "largest_force_eV_per_A": 0.033, "structure_from_learned_potential": {"cell_A": [[13.215, 0.0, 0.0], [-6.607, 11.444, 0.0], [0.0, 0.0, 28.338]], "symbols": ["Mo", "Se", "Se", "Mo", "Se", "Se", "Mo", "Se", "Se", "Mo", "Se", "Se", "Mo", "Se", "Se", "Mo", "Se", "Se", "Mo", "Se", "Se", "Mo", "Se", "Se", "Mo", "Se", "Se", "Mo", "Se", "Se", "Mo", "Se", "Se", "Mo", "Se", "Se", "Mo", "Se", "Se", "Mo", "Se", "Se", "Mo", "Se", "Se", "Mo", "Se", "Se", "Y", "Y", "Y", "Y", "Y", "Y", "Y", "Y", "Y", "Y", "Y", "Y", "Y", "Y", "Y", "Y", "Y", "Y", "Y", "Y", "Y", "Y", "Y", "Y", "Y", "Y", "Y", "Y", "Y", "Y", "Y", "Y", "Y", "Y", "Y", "Y", "Y", "Y", "Y", "Y", "Y", "Y", "Y", "Y", "Y", "Y", "Y", "Y", "Y", "Y", "Y", "Y"], "positions_A": [[4.604, 7.616, 19.439], [4.709, 9.656, 20.954], [4.813, 9.651, 17.644], [3.054, 10.567, 19.302], [3.014, 12.45, 20.959], [2.967, 12.544, 17.64], [1.161, 13.263, 19.422], [1.442, 15.231, 21.101], [1.388, 15.287, 17.856], [-0.233, 16.244, 19.558], [-0.222, 18.244, 21.099], [-0.141, 18.146, 17.884], [8.205, 7.642, 19.498], [7.9, 9.627, 21.097], [7.977, 9.648, 17.852], [6.338, 10.86, 19.417], [6.252, 12.506, 21.311], [6.382, 12.735, 17.568], [4.831, 13.378, 19.439], [4.648, 15.33, 21.098], [4.693, 15.452, 17.884], [3.01, 16.49, 19.499], [3.055, 18.196, 21.338], [3.052, 18.196, 17.549], [11.159, 7.57, 19.497], [11.341, 9.562, 21.098], [11.218, 9.546, 17.88], [9.615, 10.571, 19.555], [9.612, 12.473, 21.214], [9.583, 12.523, 18.02], [7.818, 13.403, 19.585], [8.03, 15.373, 21.216], [8.09, 15.381, 18.023], [6.382, 16.325, 19.557], [6.421, 18.282, 21.099], [6.405, 18.207, 17.85], [14.877, 7.571, 19.42], [14.656, 9.584, 20.955], [14.602, 9.499, 17.648], [12.942, 10.698, 19.439], [12.989, 12.36, 21.313], [12.735, 12.368, 17.574], [11.431, 13.274, 19.586], [11.336, 15.291, 21.217], [11.312, 15.239, 18.022], [9.734, 16.461, 19.586], [9.745, 18.268, 21.311], [9.87, 18.045, 17.576], [0.054, -0.326, 15.389], [3.746, 0.972, 15.31], [1.01, 3.312, 15.312], [-1.577, 6.037, 15.397], [-3.922, 8.814, 15.4], [7.378, 1.964, 15.386], [4.412, 4.512, 15.308], [1.74, 7.159, 15.382], [-0.479, 9.906, 15.471], [10.868, 2.509, 15.477], [8.059, 5.397, 15.399], [5.394, 7.828, 15.473], [3.056, 10.563, 15.517], [-0.508, 2.054, 12.613], [3.05, 2.934, 12.613], [0.508, 5.575, 12.613], [-2.033, 8.216, 12.613], [-4.574, 10.857, 12.613], [6.607, 3.815, 12.613], [4.066, 6.456, 12.613], [1.525, 9.097, 12.613], [5.591, 0.293, 12.613], [10.165, 4.695, 12.613], [7.624, 7.336, 12.613], [5.083, 9.977, 12.613], [9.149, 1.174, 12.613], [0.0, 0.0, 9.738], [3.558, 0.88, 9.738], [1.016, 3.521, 9.738], [-1.525, 6.162, 9.738], [-4.066, 8.803, 9.738], [7.116, 1.761, 9.738], [4.574, 4.402, 9.738], [2.033, 7.043, 9.738], [-0.508, 9.684, 9.738], [10.673, 2.641, 9.738], [8.132, 5.282, 9.738], [5.591, 7.923, 9.738], [3.05, 10.564, 9.738], [-0.508, 2.054, 7.0], [3.05, 2.934, 7.0], [0.508, 5.575, 7.0], [-2.033, 8.216, 7.0], [-4.574, 10.857, 7.0], [6.607, 3.815, 7.0], [4.066, 6.456, 7.0], [1.525, 9.097, 7.0], [5.591, 0.293, 7.0], [10.165, 4.695, 7.0], [7.624, 7.336, 7.0], [5.083, 9.977, 7.0], [9.149, 1.174, 7.0]]}, "structure_after_dft": {"cell_A": [[13.215, 0.0, 0.0], [-6.607, 11.444, 0.0], [0.0, 0.0, 28.338]], "symbols": ["Mo", "Se", "Se", "Mo", "Se", "Se", "Mo", "Se", "Se", "Mo", "Se", "Se", "Mo", "Se", "Se", "Mo", "Se", "Se", "Mo", "Se", "Se", "Mo", "Se", "Se", "Mo", "Se", "Se", "Mo", "Se", "Se", "Mo", "Se", "Se", "Mo", "Se", "Se", "Mo", "Se", "Se", "Mo", "Se", "Se", "Mo", "Se", "Se", "Mo", "Se", "Se", "Y", "Y", "Y", "Y", "Y", "Y", "Y", "Y", "Y", "Y", "Y", "Y", "Y", "Y", "Y", "Y", "Y", "Y", "Y", "Y", "Y", "Y", "Y", "Y", "Y", "Y", "Y", "Y", "Y", "Y", "Y", "Y", "Y", "Y", "Y", "Y", "Y", "Y", "Y", "Y", "Y", "Y", "Y", "Y", "Y", "Y", "Y", "Y", "Y", "Y", "Y", "Y"], "positions_A": [[4.58, 7.644, 19.482], [4.728, 9.653, 21.017], [4.806, 9.646, 17.688], [3.056, 10.567, 19.37], [3.013, 12.471, 21.018], [2.979, 12.542, 17.689], [1.18, 13.293, 19.46], [1.446, 15.257, 21.132], [1.37, 15.317, 17.874], [-0.242, 16.268, 19.589], [-0.225, 18.27, 21.124], [-0.15, 18.18, 17.885], [8.212, 7.648, 19.539], [7.922, 9.618, 21.132], [8.013, 9.653, 17.873], [6.356, 10.831, 19.459], [6.263, 12.49, 21.334], [6.376, 12.722, 17.574], [4.827, 13.348, 19.482], [4.634, 15.317, 21.126], [4.674, 15.428, 17.885], [3.01, 16.492, 19.54], [3.057, 18.198, 21.371], [3.057, 18.197, 17.544], [11.164, 7.565, 19.54], [11.369, 9.559, 21.126], [11.253, 9.539, 17.884], [9.643, 10.57, 19.589], [9.629, 12.492, 21.227], [9.598, 12.521, 18.018], [7.824, 13.377, 19.602], [8.044, 15.358, 21.228], [8.084, 15.371, 18.017], [6.374, 16.305, 19.589], [6.408, 18.272, 21.132], [6.392, 18.176, 17.874], [14.849, 7.579, 19.46], [14.644, 9.577, 21.018], [14.597, 9.512, 17.689], [12.977, 10.711, 19.483], [13.003, 12.384, 21.335], [12.746, 12.365, 17.575], [11.456, 13.293, 19.602], [11.318, 15.298, 21.229], [11.309, 15.256, 18.017], [9.713, 16.478, 19.602], [9.726, 18.274, 21.335], [9.869, 18.06, 17.574], [0.04, -0.414, 15.448], [3.84, 1.04, 15.344], [1.018, 3.2, 15.345], [-1.581, 5.984, 15.408], [-3.877, 8.843, 15.408], [7.462, 2.003, 15.447], [4.3, 4.565, 15.344], [1.66, 7.22, 15.448], [-0.447, 9.984, 15.492], [10.908, 2.445, 15.493], [8.009, 5.426, 15.409], [5.309, 7.823, 15.493], [3.054, 10.566, 15.561], [-0.508, 2.054, 12.588], [3.05, 2.934, 12.588], [0.508, 5.575, 12.588], [-2.033, 8.216, 12.588], [-4.574, 10.857, 12.588], [6.607, 3.815, 12.588], [4.066, 6.456, 12.588], [1.525, 9.097, 12.588], [5.591, 0.293, 12.588], [10.165, 4.695, 12.588], [7.624, 7.336, 12.588], [5.083, 9.977, 12.588], [9.149, 1.174, 12.588], [0.0, 0.0, 9.731], [3.558, 0.88, 9.731], [1.016, 3.521, 9.731], [-1.525, 6.162, 9.731], [-4.066, 8.803, 9.731], [7.116, 1.761, 9.731], [4.574, 4.402, 9.731], [2.033, 7.043, 9.731], [-0.508, 9.684, 9.731], [10.673, 2.641, 9.731], [8.132, 5.282, 9.731], [5.591, 7.923, 9.731], [3.05, 10.564, 9.731], [-0.508, 2.054, 6.931], [3.05, 2.934, 6.931], [0.508, 5.575, 6.931], [-2.033, 8.216, 6.931], [-4.574, 10.857, 6.931], [6.607, 3.815, 6.931], [4.066, 6.456, 6.931], [1.525, 9.097, 6.931], [5.591, 0.293, 6.931], [10.165, 4.695, 6.931], [7.624, 7.336, 6.931], [5.083, 9.977, 6.931], [9.149, 1.174, 6.931]]}}, {"contact_thickness": "5 planes", "contact_strains": [-0.0009, -0.0009], "area_A2": 151.23, "weight": 0.5, "values": {"electron_barrier_eV": 0.646, "hole_barrier_eV": 1.159, "work_function_of_slab_underside_eV": 3.335, "vacuum_level_change_on_adding_sheet_eV": 1.108, "rigid_work_of_separation_J_per_m2": 1.815, "spacing_between_outer_planes_A": 2.426}, "largest_force_eV_per_A": 0.019, "structure_from_learned_potential": {"cell_A": [[13.215, 0.0, 0.0], [-6.607, 11.444, 0.0], [0.0, 0.0, 31.164]], "symbols": ["Mo", "Se", "Se", "Mo", "Se", "Se", "Mo", "Se", "Se", "Mo", "Se", "Se", "Mo", "Se", "Se", "Mo", "Se", "Se", "Mo", "Se", "Se", "Mo", "Se", "Se", "Mo", "Se", "Se", "Mo", "Se", "Se", "Mo", "Se", "Se", "Mo", "Se", "Se", "Mo", "Se", "Se", "Mo", "Se", "Se", "Mo", "Se", "Se", "Mo", "Se", "Se", "Y", "Y", "Y", "Y", "Y", "Y", "Y", "Y", "Y", "Y", "Y", "Y", "Y", "Y", "Y", "Y", "Y", "Y", "Y", "Y", "Y", "Y", "Y", "Y", "Y", "Y", "Y", "Y", "Y", "Y", "Y", "Y", "Y", "Y", "Y", "Y", "Y", "Y", "Y", "Y", "Y", "Y", "Y", "Y", "Y", "Y", "Y", "Y", "Y", "Y", "Y", "Y", "Y", "Y", "Y", "Y", "Y", "Y", "Y", "Y", "Y", "Y", "Y", "Y", "Y"], "positions_A": [[7.069, 11.136, 22.267], [7.1, 13.131, 23.913], [7.095, 13.239, 20.757], [5.386, 14.204, 22.397], [5.49, 16.058, 24.095], [5.489, 16.013, 20.601], [3.853, 16.912, 22.394], [3.751, 18.963, 23.908], [3.848, 18.918, 20.759], [2.036, 19.989, 22.265], [2.1, 21.802, 23.992], [2.19, 21.936, 20.43], [10.36, 11.358, 22.385], [10.363, 13.224, 24.113], [10.46, 13.336, 20.77], [8.814, 14.259, 22.397], [8.74, 16.096, 24.104], [8.786, 16.12, 20.592], [7.11, 17.013, 22.378], [7.086, 18.893, 24.09], [7.048, 18.921, 20.595], [5.534, 19.926, 22.394], [5.372, 21.792, 24.104], [5.439, 21.87, 20.776], [13.683, 11.276, 22.494], [13.716, 13.2, 24.164], [13.716, 13.204, 20.901], [12.06, 14.188, 22.499], [12.108, 16.134, 24.1], [12.14, 16.042, 20.794], [10.394, 16.93, 22.399], [10.474, 18.951, 23.912], [10.394, 18.891, 20.756], [8.649, 19.877, 22.392], [8.762, 21.731, 24.108], [8.623, 21.763, 20.763], [16.993, 11.21, 22.381], [17.057, 13.121, 24.097], [16.961, 13.147, 20.786], [15.397, 14.148, 22.496], [15.411, 16.09, 24.121], [15.454, 15.954, 20.762], [13.806, 17.03, 22.386], [13.758, 18.96, 23.991], [13.832, 18.819, 20.434], [12.218, 19.93, 22.265], [12.076, 21.73, 23.993], [11.923, 21.741, 20.423], [0.182, 0.043, 18.37], [3.64, 0.666, 18.239], [0.951, 3.49, 18.258], [-1.51, 6.238, 18.263], [-4.112, 8.628, 18.375], [7.121, 1.761, 18.07], [4.466, 4.285, 18.182], [2.097, 6.993, 18.264], [-0.345, 9.64, 18.182], [10.636, 2.798, 18.182], [7.919, 5.323, 18.227], [5.467, 8.054, 18.371], [3.198, 10.738, 18.235], [-0.508, 2.054, 15.47], [3.05, 2.934, 15.47], [0.508, 5.575, 15.47], [-2.033, 8.216, 15.47], [-4.574, 10.857, 15.47], [6.607, 3.815, 15.47], [4.066, 6.456, 15.47], [1.525, 9.097, 15.47], [5.591, 0.293, 15.47], [10.165, 4.695, 15.47], [7.624, 7.336, 15.47], [5.083, 9.977, 15.47], [9.149, 1.174, 15.47], [0.0, 0.0, 12.599], [3.558, 0.88, 12.599], [1.016, 3.521, 12.599], [-1.525, 6.162, 12.599], [-4.066, 8.803, 12.599], [7.116, 1.761, 12.599], [4.574, 4.402, 12.599], [2.033, 7.043, 12.599], [-0.508, 9.684, 12.599], [10.673, 2.641, 12.599], [8.132, 5.282, 12.599], [5.591, 7.923, 12.599], [3.05, 10.564, 12.599], [-0.508, 2.054, 9.735], [3.05, 2.934, 9.735], [0.508, 5.575, 9.735], [-2.033, 8.216, 9.735], [-4.574, 10.857, 9.735], [6.607, 3.815, 9.735], [4.066, 6.456, 9.735], [1.525, 9.097, 9.735], [5.591, 0.293, 9.735], [10.165, 4.695, 9.735], [7.624, 7.336, 9.735], [5.083, 9.977, 9.735], [9.149, 1.174, 9.735], [0.0, 0.0, 7.0], [3.558, 0.88, 7.0], [1.016, 3.521, 7.0], [-1.525, 6.162, 7.0], [-4.066, 8.803, 7.0], [7.116, 1.761, 7.0], [4.574, 4.402, 7.0], [2.033, 7.043, 7.0], [-0.508, 9.684, 7.0], [10.673, 2.641, 7.0], [8.132, 5.282, 7.0], [5.591, 7.923, 7.0], [3.05, 10.564, 7.0]]}, "structure_after_dft": {"cell_A": [[13.215, 0.0, 0.0], [-6.607, 11.444, 0.0], [0.0, 0.0, 31.164]], "symbols": ["Mo", "Se", "Se", "Mo", "Se", "Se", "Mo", "Se", "Se", "Mo", "Se", "Se", "Mo", "Se", "Se", "Mo", "Se", "Se", "Mo", "Se", "Se", "Mo", "Se", "Se", "Mo", "Se", "Se", "Mo", "Se", "Se", "Mo", "Se", "Se", "Mo", "Se", "Se", "Mo", "Se", "Se", "Mo", "Se", "Se", "Mo", "Se", "Se", "Mo", "Se", "Se", "Y", "Y", "Y", "Y", "Y", "Y", "Y", "Y", "Y", "Y", "Y", "Y", "Y", "Y", "Y", "Y", "Y", "Y", "Y", "Y", "Y", "Y", "Y", "Y", "Y", "Y", "Y", "Y", "Y", "Y", "Y", "Y", "Y", "Y", "Y", "Y", "Y", "Y", "Y", "Y", "Y", "Y", "Y", "Y", "Y", "Y", "Y", "Y", "Y", "Y", "Y", "Y", "Y", "Y", "Y", "Y", "Y", "Y", "Y", "Y", "Y", "Y", "Y", "Y", "Y"], "positions_A": [[7.083, 11.136, 22.316], [7.098, 13.123, 23.978], [7.094, 13.233, 20.765], [5.429, 14.231, 22.444], [5.492, 16.086, 24.129], [5.494, 16.043, 20.644], [3.85, 16.963, 22.442], [3.749, 18.986, 23.978], [3.847, 18.935, 20.765], [2.038, 19.99, 22.314], [2.124, 21.812, 24.021], [2.194, 21.946, 20.433], [10.376, 11.365, 22.408], [10.372, 13.224, 24.12], [10.448, 13.335, 20.76], [8.793, 14.231, 22.442], [8.741, 16.082, 24.135], [8.777, 16.102, 20.632], [7.123, 17.012, 22.433], [7.116, 18.895, 24.122], [7.083, 18.915, 20.651], [5.538, 19.886, 22.442], [5.385, 21.788, 24.094], [5.446, 21.846, 20.79], [13.713, 11.285, 22.511], [13.725, 13.206, 24.182], [13.725, 13.206, 20.892], [12.07, 14.177, 22.512], [12.112, 16.141, 24.088], [12.132, 16.056, 20.794], [10.373, 16.948, 22.442], [10.504, 18.95, 23.976], [10.409, 18.894, 20.765], [8.703, 19.879, 22.442], [8.776, 21.74, 24.126], [8.639, 21.747, 20.752], [16.988, 11.213, 22.406], [17.07, 13.135, 24.089], [16.991, 13.16, 20.797], [15.391, 14.158, 22.511], [15.416, 16.097, 24.126], [15.48, 15.973, 20.748], [13.82, 17.023, 22.404], [13.761, 18.947, 24.018], [13.841, 18.822, 20.433], [12.227, 19.939, 22.315], [12.071, 21.746, 24.024], [11.92, 21.741, 20.431], [0.21, 0.04, 18.406], [3.644, 0.61, 18.262], [0.975, 3.472, 18.262], [-1.55, 6.222, 18.269], [-4.14, 8.603, 18.41], [7.116, 1.761, 18.075], [4.462, 4.244, 18.188], [2.095, 7.035, 18.269], [-0.313, 9.668, 18.184], [10.587, 2.818, 18.188], [7.85, 5.344, 18.26], [5.453, 8.086, 18.407], [3.243, 10.775, 18.258], [-0.508, 2.054, 15.445], [3.05, 2.934, 15.445], [0.508, 5.575, 15.445], [-2.033, 8.216, 15.445], [-4.574, 10.857, 15.445], [6.607, 3.815, 15.445], [4.066, 6.456, 15.445], [1.525, 9.097, 15.445], [5.591, 0.293, 15.445], [10.165, 4.695, 15.445], [7.624, 7.336, 15.445], [5.083, 9.977, 15.445], [9.149, 1.174, 15.445], [0.0, 0.0, 12.599], [3.558, 0.88, 12.599], [1.016, 3.521, 12.599], [-1.525, 6.162, 12.599], [-4.066, 8.803, 12.599], [7.116, 1.761, 12.599], [4.574, 4.402, 12.599], [2.033, 7.043, 12.599], [-0.508, 9.684, 12.599], [10.673, 2.641, 12.599], [8.132, 5.282, 12.599], [5.591, 7.923, 12.599], [3.05, 10.564, 12.599], [-0.508, 2.054, 9.734], [3.05, 2.934, 9.734], [0.508, 5.575, 9.734], [-2.033, 8.216, 9.734], [-4.574, 10.857, 9.734], [6.607, 3.815, 9.734], [4.066, 6.456, 9.734], [1.525, 9.097, 9.734], [5.591, 0.293, 9.734], [10.165, 4.695, 9.734], [7.624, 7.336, 9.734], [5.083, 9.977, 9.734], [9.149, 1.174, 9.734], [0.0, 0.0, 6.946], [3.558, 0.88, 6.946], [1.016, 3.521, 6.946], [-1.525, 6.162, 6.946], [-4.066, 8.803, 6.946], [7.116, 1.761, 6.946], [4.574, 4.402, 6.946], [2.033, 7.043, 6.946], [-0.508, 9.684, 6.946], [10.673, 2.641, 6.946], [8.132, 5.282, 6.946], [5.591, 7.923, 6.946], [3.05, 10.564, 6.946]]}}], "notes_on_the_results": {"notes": ["in the first cell, the contact's top atoms have rearranged, by up to 0.42 Å over the learned potential's relaxation and DFT's, while the slab's underside was held flat, so the barriers and the step in the vacuum level include any change that this makes in the contact", "the sheet is chemically bound, by over 1 J/m², so mixed states may lie in its gap, and the barriers only say where the free sheet's edges would lie"]}, "run_times": ["starting structure from the learned potential PET-MAD, 2 runs (100 to 113 atoms): 131 to 133 s each on 16 vCPUs (AMD EPYC).", "r²SCAN+rVV10 relaxation in our DFT code, 2 runs (100 to 113 atoms): 250 to 718 s each on 60 vCPUs (AMD EPYC).", "r²SCAN+rVV10 single point in our DFT code, 2 runs (100 to 113 atoms): 243 to 446 s each on 60 vCPUs (AMD EPYC).", "r²SCAN+rVV10 single points on the whole and its two parts in our DFT code, 2 runs (100 to 113 atoms): 302 to 441 s each on 60 vCPUs (AMD EPYC)."]}